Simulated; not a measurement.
{"step": "CH3NH* → CH3* + NH*", "face": "NbSi₂(10-12)", "about": "Part of a network of reactions for the thermal atomic layer deposition of NbSi2 on itself. The slab was cut from the crystal at rev-vdW-DF2's lattice (a = 4.810, c = 6.607 Å), and is 7.6 Å thick, with its lowest 52% of atoms held and Si outermost. In rev-vdW-DF2 it had the lowest surface energy, by only 1 to 3%, of 24 endings of 6 low-index faces that aren't polar, each in its smallest cell, at chemical potentials midway between those of the film's equilibria with its two neighbouring solids. In rev-vdW-DF2's tests of this slab with Cl, CO and an adatom, a finer k-mesh than the energies' moved an energy of adsorption by up to 0.006 eV (0.5%), a wider cell (where the site was the same) by 0.01 eV (1.0%), and more held layers by 0.03 eV (2.5%), where the percentages are of those energies' mean size.", "method": "Plane-wave PAW DFT in our DFT code. rev-vdW-DF2 made the structures and vibrations, from starts that learned potentials proposed, and r²SCAN+rVV10, optB88-vdW and RPBE are single points on those structures. optB88-vdW is close kin to rev-vdW-DF2, so their agreement shows little, and RPBE has no dispersion, so it binds large fragments too weakly. A star marks what is adsorbed. Each fragment is alone in its cell on a clean face, where a film that grows is crowded and rough. Energies are electronic, with no zero-point energy unless they say so. The slab is Nb27Si60, with its lowest 45 atoms held, in a cell of 1.53 nm² by 25 Å, with a dipole correction. Its k-mesh is 2×2 shifted for structures and 3×3 shifted for energies, which are extrapolated from a Gaussian smearing of 0.2 eV. Each energy had a search for lower electronic states. rev-vdW-DF2's also tested for a magnet, and the other methods have spin only where it found one. Wavenumbers are with the slab held still, so by the reduced mass the stretch of a bond to one of its atoms is too low, by up to about half where that atom is much the lighter. Reactants and products are each at their lowest found, and apart, from runs that aren't among those timed here. Atoms count as bonded within 1.22 times the sum of their covalent radii plus 0.1 Å, and hollows of different stacking aren't told apart.", "search": "The learned potential PET-MAD began 18 scans and 40 guesses with the bonds half made, and refined the lowest, which it also tried at 24 other places. Another learned potential climbed from 32 copies of the lowest tops. DFT tried 3 of the lowest paths, and a lower one may exist. Moves between sites and conformers are taken to be faster than the step. One calculator jumped between all these structures, which is the likely cause of any warning on its trajectory's energy.", "known_errors": ["Against 15 barriers of small molecules on Ru, Rh, Ir and NiAl, derived from measurements (three are those of functionals that match molecular beams, one of them RPBE), the mean absolute error was 0.41 eV (46% of the mean size) in rev-vdW-DF2, 0.50 (55%) in r²SCAN+rVV10, 0.35 (39%) in optB88-vdW and 0.16 (18%) in RPBE. On average rev-vdW-DF2 put the 7 from the gas 0.56 eV (77%) too low, the 5 splittings on the surface 0.29 eV (31%) too low and the 3 recombinations 0.28 eV (22%) too high. In rev-vdW-DF2, 29 differences between them of over 0.2 eV (0.87 on average) were 58% off, and 86% had the right sign. So rev-vdW-DF2 missed our pass mark (0.2 eV and 25%, with differences under 50% off and 85% right in sign). RPBE met it. Trends between faces are barely tested. No measured case had a halogen, a precursor or a large ligand, or was on Mo or a silicide.", "A random 162 steps were searched again on PET-MAD alone, about three times as hard and from another seed. In rev-vdW-DF2 its top was over 0.1 eV lower (about 14% of a typical barrier) in 24, and that much higher in 11. Only 10 of the lower ones were converged saddles that lead to the products, and those were at most 0.5 eV lower.", "As a test of the program alone, VASP made r²SCAN+rVV10 single points on the same structures for 1099 steps of smaller fragments without spin. Its barriers differed from our DFT code's by a mean 0.004 eV (0.6% of their mean size), and by at most 0.03."], "outcome": "The top is a saddle that was converged on DFT's forces, with a negative curvature along its mode. DFT relaxations from its two sides gave the structures before and after it. Those could stop at 0.05 eV/Å, so either may be a shelf and no true minimum.", "top_above_the_reactants_eV": {"rev-vdW-DF2": 2.21, "r²SCAN+rVV10": 2.4, "optB88-vdW": 2.14, "RPBE": 2.3, "range": "0.26 eV, 11% of their mean size (0.26 eV without RPBE)"}, "reaction_energy_eV": {"rev-vdW-DF2": -0.69, "r²SCAN+rVV10": -0.77, "optB88-vdW": -0.74, "RPBE": -0.53, "range": "0.24 eV, 35% of their mean size (0.08 eV without RPBE)", "signs": "agree"}, "rates": {"about": "By transition-state theory, at kT/h over the highest in free energy of the top and the two sides, with no tunnelling, diffusion or count of equivalent paths. Where two fragments meet, a constant is per site, and is to be multiplied by both coverages. The adsorbate's atoms vibrate harmonically on a rigid slab, with imaginary modes and those under 50 cm⁻¹ raised to that, which understates the entropy of what is loosely bound.", "°C": [200, 300, 400], "forward": {"rev-vdW-DF2_zero_point_change_to_the_top_eV": -0.16, "rev-vdW-DF2_prefactor_over_the_top_at_300_°C_per_s": "2.9e+13", "log10_rate_constant_per_s": {"rev-vdW-DF2": [-8.5, -4.6, -1.8], "r²SCAN+rVV10": [-10.6, -6.3, -3.2], "optB88-vdW": [-7.8, -4.0, -1.3], "RPBE": [-9.4, -5.3, -2.4], "range": [2.8, 2.3, 1.9], "range_without_RPBE": [2.8, 2.3, 1.9]}}, "backward": {"rev-vdW-DF2_zero_point_change_to_the_top_eV": -0.04, "rev-vdW-DF2_prefactor_over_the_top_at_300_°C_per_s": "4.6e+13", "log10_rate_constant_per_s": {"rev-vdW-DF2": [-17.0, -11.6, -7.8], "r²SCAN+rVV10": [-19.9, -14.0, -9.8], "optB88-vdW": [-16.8, -11.4, -7.6], "RPBE": [-16.1, -10.9, -7.2], "range": [3.8, 3.1, 2.6], "range_without_RPBE": [3.1, 2.6, 2.2]}}}, "in_rev-vdW-DF2": {"apart": {"CH3NH*": "N to 1 Nb and 1 Si", "CH3*": "C to 1 Nb and 1 Si; H to 1 Nb", "NH*": "N to 2 Nb and 1 Si"}, "along_the_path": {"before": {"eV_against_the_top_on_the_structures_mesh": -1.55, "parting_C1–N5_Å": 1.48, "bonded": "N to 1 Nb and 1 Si"}, "top": {"eV_against_the_top_on_the_structures_mesh": 0.0, "parting_C1–N5_Å": 2.1, "bonded": "N to 2 Nb and 1 Si"}, "after": {"eV_against_the_top_on_the_structures_mesh": -2.83, "parting_C1–N5_Å": 2.92, "bonded": "C to 1 Si; N to 2 Nb and 1 Si"}}, "at_the_top": {"bonds_to_the_slab_Å": {"N5–Si(s)": [1.87], "N5–Nb(s)": [2.18, 2.41]}, "own_bonds_Å": {"C1–H2": 1.09, "C1–H3": 1.09, "C1–H4": 1.09, "N5–H6": 1.03}, "bader_charge_e": -0.96, "bader_charges_e": {"C1": -0.08, "H2": 0.06, "H3": 0.07, "H4": 0.06, "N5": -1.45, "H6": 0.38}, "work_function_eV": {"clean": 4.98, "with_it": 4.58}, "d_band_centre_of_the_bonded_atoms_when_clean_eV": 0.6, "largest_move_of_a_slab_atom_Å": 0.83, "wavenumbers_cm-1": "595i 94 139 155 184 358 455 675 725 821 900 1064 1351 1381 2969 3118 3127 3300", "structure_Å": "C1 0.00 0.00 2.00; H2 -0.97 0.04 2.51; H3 0.41 -0.99 1.81; H4 0.73 0.73 2.36; N5 0.09 0.95 0.13; H6 -0.11 1.80 0.68; Nb(s) -1.18 2.08 -1.58; Nb(s) 1.85 0.94 -1.15; Si(s) -1.29 -0.29 -0.13"}}, "notes_on_the_results": {"doubts": ["NH* moves an atom of the slab by 0.77 Å, so it doesn't simply lie on the face as that was cut.", "The top moves an atom of the slab by 0.83 Å, so it doesn't simply lie on the face as that was cut."]}, "run_times": ["a search for a fragment's poses with the learned potential PET-MAD (93 atoms): 142 s on 16 vCPUs (AMD EPYC).", "a search for a step's saddles with the learned potential PET-MAD (93 atoms): 719 s on 16 vCPUs (AMD EPYC).", "rev-vdW-DF2 search for a saddle and its ends in our DFT code, with the learned potential PET-MAD choosing the steps, 2 runs (93 atoms): 591 to 1,855 s each on 16 vCPUs (AMD EPYC, Intel Xeon).", "rev-vdW-DF2 relaxation of a slab in our DFT code (87 atoms): 33 s on 16 vCPUs (AMD EPYC).", "rev-vdW-DF2 single point on a slab in our DFT code, with a search for lower electronic states, 3 runs (87 to 93 atoms): 16 to 218 s each on 16 vCPUs (AMD EPYC).", "r²SCAN+rVV10 single point on a slab in our DFT code, with a search for lower electronic states, 2 runs (87 to 93 atoms): 89 to 368 s each on 16 vCPUs (AMD EPYC, Intel Xeon).", "optB88-vdW single point on a slab in our DFT code, with a search for lower electronic states, 2 runs (87 to 93 atoms): 48 to 83 s each on 16 vCPUs (AMD EPYC).", "RPBE single point on a slab in our DFT code, with a search for lower electronic states, 2 runs (87 to 93 atoms): 24 to 163 s each on 16 vCPUs (AMD EPYC, Intel Xeon).", "searches for saddles and their ends with a learned potential, and not DFT (93 atoms): 28 s on one shared H100.", "rev-vdW-DF2 force constants of an adsorbate by finite differences in our DFT code (93 atoms): 529 s on 16 vCPUs (AMD EPYC)."]}